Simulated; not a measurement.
{"formula": "SnO2", "crystal": "SnO2", "space_group": "P4_2/mnm", "property": "how much a point defect lowers the lattice thermal conductivity", "of": {"defect": "Hf on Sn's site", "site": "2a (0, 0, 0)", "charge": 0, "unpaired_electrons": 0, "guest's_distance_from_that_site_in_r²SCAN_Å": 0.0, "masses_amu": {"Hf": 178.5, "Sn": 118.7}, "1e20_per_cm3_as_percent_of_the_atoms": 0.12}, "series": ["Defects on Sn's site in SnO2, at a charge of 0, as scatterers of heat", "Hf on Sn's site in SnO2, at each charge, as a scatterer of heat", "Hf on Sn's site in different crystals, at a charge of 0, as a scatterer of heat"], "method": {"programs": "VASP 6.6.1 for the forces, phono3py 4.13 for three-phonon scattering and the Boltzmann equation, FourPhonon 1.3 for four-phonon scattering, and our own scripts for the sum over the three lowest branches, isotope scattering (by Tamura's formula), relaxations, force constants and T-matrix", "steps": ["The defect's spin and starting structure were taken from a separate search of ours in VASP, among several structures.", "It was relaxed in r²SCAN in supercells of 72 and 192 sites, and from r²SCAN's structure in HSE06 and in PBEsol in 72, each at that method's own lattice constants. Its distances and stretching constants are given for the large supercell in r²SCAN, and for the small one in the other two.", "In each of those, force constants were calculated for the guest and its first neighbours, and for any far-moved or spin-bearing atoms and their neighbours, by moves of ±0.02 Å, with symmetry used for equivalent atoms. In r²SCAN's small supercell that was done for the nearest 9 atoms, out to about the second neighbours, and every method takes the outer ones' part from there. HSE06 and PBEsol take the change from the small supercell to the large one from r²SCAN. Further out, to about 9 Å, the change in the force constants comes from the defect's strain and the pure crystal's third-order constants.", "Each phonon's rate of scattering is the T-matrix's, which holds to all orders for one defect in an endless crystal (after Mingo and others, 2010). It's averaged over the defect's orientations, multiplied by the concentration, and added to the phonon's other rates. A rate that is given for a frequency is a weighted mean over the phonons within about 12% of it, each scaled to it as the fourth power (or within about 20% and as the square, for the pure crystal's). So near a sharp resonance it can be far from the rate at that very frequency. Mass and bonds interfere, so their separate parts don't add up to the whole. A resonance here is a frequency at which one scattering channel's phase shift rises through an odd multiple of π/2, where that channel scatters as strongly as it can. It may be sharp or very broad, and is counted only if the shift goes on by at least 0.1π before it falls back. The shifts are found with the crystal's spectrum smoothed over about 0.2% of its highest frequency, so a resonance that needs a sharper feature of that spectrum, such as a flat band's edge, isn't counted. In 200 tests on coarser grids of frequencies and wavevectors, 96% gave the same result within 3%. In the others the lowest resonance moved by up to 60%, or was found on only one grid.", "The pure crystal was relaxed in each method, at 0 K and with no thermal expansion. HSE06's was relaxed in r²SCAN with the hybrid's change in the forces and stress added, as found in a supercell of 72 atoms.", "Its harmonic force constants come from moving each atom by ±0.02 Å, in r²SCAN in a supercell of 192 atoms. HSE06's and PBEsol's are those, plus the method's own difference from r²SCAN in 72 atoms. Each supercell has one k-point, away from Γ, and a cutoff of 420 eV. The dipoles' long-range part has VASP's Born charges in PBEsol, and the electronic permittivity in r²SCAN from our DFT code. It's multiplied by 1.06 in HSE06 and 0.89 in PBEsol, as fitted to their distant force constants.", "Its third- and fourth-order constants were fitted to the forces in small, randomly shaken supercells, in r²SCAN and in PBEsol. HSE06 has no fit of its own. It takes r²SCAN's, with the third order multiplied by 1.00, the ratio of the two methods' cubic forces in one shaken supercell.", "The conductivity is the lattice's alone, with three-phonon, four-phonon and natural isotope scattering, and is a mean over directions unless one is named. Relaxation times were summed over a mesh of 7,225 wavevectors, except in the three lowest branches, which our own script summed over 6,000 distinct ones that crowd towards Γ. There the three- and four-phonon rates are interpolated, with the three-phonon ones near Γ calculated on meshes two and four times as fine. For longer waves than were calculated, both are taken to fall as the square of the frequency. What the full solution of the Boltzmann equation adds to the relaxation times' result was taken from a mesh of 1,053 wavevectors, and the tunnelling between branches was added."], "known_error": "This method missed our pass mark against measurements at 300 K. For 11 impurities that give few free carriers, r²SCAN's added thermal resistivity is typically off by a factor of 1.6, either way, where the mark was 1.5. The worst three are off by 2.5 to 3, and the conductivity itself typically by 22%. Of 21 pairs of their samples that differ clearly, 15 are in the right order. A twelfth impurity gave no result. No oxide is in that check. The change in the force constants is cut off beyond the nearest atoms, in every method alike. Against r²SCAN's own forces for a frozen sound wave, on ten dopants, that put the bonds' part of the scattering off by about 10% in the middle of the acoustic band, and by a typical factor of 1.5 (2.7 at worst) at the lowest frequencies tested, either way. Against published calculations of 12 defects, r²SCAN's added resistivity is within 40% for nine. For three shallow dopants it's about two to four times smaller than theirs, which we haven't explained."}, "results": {"r²SCAN": {"mean_conductivity_at_300_K_W_per_m_K": {"pure": 47.4, "1e17 per cm³": 47.4, "1e18 per cm³": 47.3, "1e19 per cm³": 46.0, "1e20 per cm³": 38.7, "1e21 per cm³": 22.6}, "defects_per_cm3_that_lower_it_by": {"a tenth": 4.2e+19, "half": 8.5e+20}, "with_1e20_defects_per_cm3": {"fall_at_300_K_percent": 18, "added_thermal_resistivity_at_300_K_m_K_per_kW": 4.8, "conductivity_at_300_K_with_part_of_the_scattering_W_per_m_K": {"the change of mass alone": 42.9, "the change of the bonds alone": 44.4}, "other_conductivities_W_per_m_K": {"across c, at 300 K": {"pure": 41.5, "with_defects": 34.1}, "along c, at 300 K": {"pure": 59.2, "with_defects": 47.9}, "at 200 K": {"pure": 80.8, "with_defects": 59.7}, "at 400 K": {"pure": 33.2, "with_defects": 28.5}, "at 600 K": {"pure": 20.8, "with_defects": 18.8}, "with boundaries that limit free paths to 20 nm, at 300 K": {"pure": 12.1, "with_defects": 11.0}, "with boundaries that limit free paths to 100 nm, at 300 K": {"pure": 23.9, "with_defects": 19.9}, "with boundaries that limit free paths to 1000 nm, at 300 K": {"pure": 37.8, "with_defects": 30.1}}, "below_which_half_of_the_heat_is_carried_by_relaxation_times_at_300_K": {"frequency_THz": {"pure": 3.1}, "free_path_nm": {"pure": 80}}, "mean_scattering_rates_of_phonons_at_300_K_per_ns": {"1.5 THz": {"by_the_defects": 0.61, "by_their_mass_alone": 0.26, "by_their_bonds_alone": 0.11, "in_the_pure_crystal": 15}, "2 THz": {"by_the_defects": 5.4, "by_their_mass_alone": 1.1, "by_their_bonds_alone": 0.53, "in_the_pure_crystal": 26}, "3 THz": {"by_the_defects": 51, "by_their_mass_alone": 17, "by_their_bonds_alone": 34, "in_the_pure_crystal": 52}, "4 THz": {"by_the_defects": 35, "by_their_mass_alone": 16, "by_their_bonds_alone": 18, "in_the_pure_crystal": 90}, "6 THz": {"by_the_defects": 19, "by_their_mass_alone": 13, "by_their_bonds_alone": 7.3, "in_the_pure_crystal": 170}, "8 THz": {"by_the_defects": 33, "by_their_mass_alone": 10, "by_their_bonds_alone": 22, "in_the_pure_crystal": 230}}}, "lowest_resonance": {"frequency_THz": 2.7}, "the_guest's_neighbours": [{"to": "6 O", "distance_Å": 2.07, "stretching_constant_eV_per_Å2": 6.3}], "Sn's_neighbours_in_the_pure_crystal": [{"to": "6 O", "distance_Å": 2.07, "stretching_constant_eV_per_Å2": 7.8}], "principal_stiffnesses_against_moving_that_atom_alone_eV_per_Å2": {"Hf": [16.9, 22.3, 28.8], "Sn in the pure crystal": [20.3, 25.1, 33.6]}}, "HSE06": {"mean_conductivity_at_300_K_W_per_m_K": {"pure": 47.9, "1e17 per cm³": 47.9, "1e18 per cm³": 47.8, "1e19 per cm³": 46.6, "1e20 per cm³": 39.4, "1e21 per cm³": 23.3}, "defects_per_cm3_that_lower_it_by": {"a tenth": 4.4e+19, "half": 9.2e+20}, "with_1e20_defects_per_cm3": {"fall_at_300_K_percent": 18, "added_thermal_resistivity_at_300_K_m_K_per_kW": 4.5, "conductivity_at_300_K_with_part_of_the_scattering_W_per_m_K": {"the change of mass alone": 43.4, "the change of the bonds alone": 45.1}, "other_conductivities_W_per_m_K": {"across c, at 300 K": {"pure": 41.7, "with_defects": 34.5}, "along c, at 300 K": {"pure": 60.4, "with_defects": 49.2}, "at 200 K": {"pure": 82.1, "with_defects": 61.2}, "at 400 K": {"pure": 33.6, "with_defects": 29.0}, "at 600 K": {"pure": 21.0, "with_defects": 19.1}, "with boundaries that limit free paths to 20 nm, at 300 K": {"pure": 12.4, "with_defects": 11.3}, "with boundaries that limit free paths to 100 nm, at 300 K": {"pure": 24.1, "with_defects": 20.2}, "with boundaries that limit free paths to 1000 nm, at 300 K": {"pure": 38.1, "with_defects": 30.6}}, "below_which_half_of_the_heat_is_carried_by_relaxation_times_at_300_K": {"frequency_THz": {"pure": 3.1}, "free_path_nm": {"pure": 83}}, "mean_scattering_rates_of_phonons_at_300_K_per_ns": {"1.5 THz": {"by_the_defects": 0.55, "by_their_mass_alone": 0.25, "by_their_bonds_alone": 0.1, "in_the_pure_crystal": 14}, "2 THz": {"by_the_defects": 4.4, "by_their_mass_alone": 1.1, "by_their_bonds_alone": 0.45, "in_the_pure_crystal": 25}, "3 THz": {"by_the_defects": 57, "by_their_mass_alone": 15, "by_their_bonds_alone": 28, "in_the_pure_crystal": 51}, "4 THz": {"by_the_defects": 36, "by_their_mass_alone": 17, "by_their_bonds_alone": 19, "in_the_pure_crystal": 90}, "6 THz": {"by_the_defects": 19, "by_their_mass_alone": 13, "by_their_bonds_alone": 6.9, "in_the_pure_crystal": 170}, "8 THz": {"by_the_defects": 26, "by_their_mass_alone": 9.6, "by_their_bonds_alone": 17, "in_the_pure_crystal": 220}}}, "lowest_resonance": {"frequency_THz": 2.7}, "the_guest's_neighbours": [{"to": "2 O", "distance_Å": 2.07, "stretching_constant_eV_per_Å2": 5.6}, {"to": "4 O", "distance_Å": 2.07, "stretching_constant_eV_per_Å2": 6.3}], "Sn's_neighbours_in_the_pure_crystal": [{"to": "6 O", "distance_Å": 2.06, "stretching_constant_eV_per_Å2": 7.6}], "principal_stiffnesses_against_moving_that_atom_alone_eV_per_Å2": {"Hf": [17.4, 22.3, 29.4], "Sn in the pure crystal": [20.4, 24.5, 33.9]}}, "PBEsol": {"mean_conductivity_at_300_K_W_per_m_K": {"pure": 38.6, "1e17 per cm³": 38.6, "1e18 per cm³": 38.5, "1e19 per cm³": 37.6, "1e20 per cm³": 32.0, "1e21 per cm³": 18.7}, "defects_per_cm3_that_lower_it_by": {"a tenth": 4.8e+19, "half": 9.1e+20}, "with_1e20_defects_per_cm3": {"fall_at_300_K_percent": 17, "added_thermal_resistivity_at_300_K_m_K_per_kW": 5.3, "conductivity_at_300_K_with_part_of_the_scattering_W_per_m_K": {"the change of mass alone": 35.4, "the change of the bonds alone": 36.1}, "other_conductivities_W_per_m_K": {"across c, at 300 K": {"pure": 33.7, "with_defects": 28.2}, "along c, at 300 K": {"pure": 48.3, "with_defects": 39.7}, "at 200 K": {"pure": 65.4, "with_defects": 49.3}, "at 400 K": {"pure": 27.1, "with_defects": 23.6}, "at 600 K": {"pure": 16.9, "with_defects": 15.4}, "with boundaries that limit free paths to 20 nm, at 300 K": {"pure": 10.9, "with_defects": 9.92}, "with boundaries that limit free paths to 100 nm, at 300 K": {"pure": 20.7, "with_defects": 17.4}, "with boundaries that limit free paths to 1000 nm, at 300 K": {"pure": 31.4, "with_defects": 25.5}}, "below_which_half_of_the_heat_is_carried_by_relaxation_times_at_300_K": {"frequency_THz": {"pure": 3.0}, "free_path_nm": {"pure": 68}}, "mean_scattering_rates_of_phonons_at_300_K_per_ns": {"1.5 THz": {"by_the_defects": 0.86, "by_their_mass_alone": 0.32, "by_their_bonds_alone": 0.14, "in_the_pure_crystal": 19}, "2 THz": {"by_the_defects": 17, "by_their_mass_alone": 1.6, "by_their_bonds_alone": 1.1, "in_the_pure_crystal": 33}, "3 THz": {"by_the_defects": 41, "by_their_mass_alone": 20, "by_their_bonds_alone": 29, "in_the_pure_crystal": 65}, "4 THz": {"by_the_defects": 28, "by_their_mass_alone": 12, "by_their_bonds_alone": 12, "in_the_pure_crystal": 110}, "6 THz": {"by_the_defects": 16, "by_their_mass_alone": 7.7, "by_their_bonds_alone": 9.3, "in_the_pure_crystal": 170}, "8 THz": {"by_the_defects": 37, "by_their_mass_alone": 14, "by_their_bonds_alone": 25, "in_the_pure_crystal": 310}}}, "lowest_resonance": {"frequency_THz": 2.3}, "the_guest's_neighbours": [{"to": "4 O", "distance_Å": 2.07, "stretching_constant_eV_per_Å2": 6.3}, {"to": "2 O", "distance_Å": 2.07, "stretching_constant_eV_per_Å2": 5.7}], "Sn's_neighbours_in_the_pure_crystal": [{"to": "6 O", "distance_Å": 2.07, "stretching_constant_eV_per_Å2": 7.3}], "principal_stiffnesses_against_moving_that_atom_alone_eV_per_Å2": {"Hf": [16.0, 21.0, 27.5], "Sn in the pure crystal": [18.6, 22.7, 31.2]}}}, "agreement": "At 300 K, 1e20 of these defects per cm³ lower the mean conductivity by 18% in r²SCAN, 18% in HSE06 and 17% in PBEsol. So the methods agree closely on the added resistivity, whose largest value is 1.17 times the smallest. Beside that of the Sn that it replaces, the guest's mean stiffness is 14% lower in r²SCAN, 12% lower in HSE06 and 11% lower in PBEsol. In r²SCAN and HSE06 the change of mass alone scatters more than that of the bonds; in PBEsol the changes of mass and of the bonds scatter about equally. The lowest resonance is at 2.7 THz in r²SCAN, 2.7 THz in HSE06 and 2.3 THz in PBEsol.", "structure": {"host": {"cell_in_Å": {"r²SCAN": {"a": 4.765, "c": 3.207}, "HSE06": {"a": 4.756, "c": 3.194}, "PBEsol": {"a": 4.772, "c": 3.216}}, "sites_in_r²SCAN": [["Sn", "2a", 0.0, 0.0, 0.0], ["O", "4f", 0.3058, 0.3058, 0.0]], "starting_structure": "a measured one from the Crystallography Open Database"}, "the_guest's_place_in_r²SCAN_as_fractions_of_the_cell": [0.0, 0.0, 0.0], "nearby_atoms_in_r²SCAN_in_Å_from_the_guest_with_x_along_a_and_y_in_the_plane_of_a_and_b": [["Hf", 0.0, 0.0, 0.0], ["O", 1.46, 1.46, 0.0], ["O", 0.93, -0.93, 1.61], ["O", -1.46, -1.46, 0.0], ["O", -0.93, 0.93, -1.61], ["O", -0.93, 0.93, 1.61], ["O", 0.93, -0.93, -1.61], ["Sn", 0.0, 0.0, 3.21], ["Sn", 0.0, 0.0, -3.21]]}, "notes": {"on all the methods": ["These values are for this defect alone, spread at random, with no clusters or precipitates. The higher concentrations may be far more than the crystal can dissolve.", "Spin–orbit coupling is left out.", "In r²SCAN, the added resistivity at 1e20 per cm³ changes by 1.9% without the finest mesh of wavevectors, by relaxation times, and by 1.2% if the second neighbours' own force constants come from the strain alone.", "The pure crystal's own force constants and scattering rates were calculated once beforehand, in 563 core-hours, which the runs below leave out."]}, "run_times": ["r²SCAN relaxation in VASP (72 atoms): 304 s on 16 vCPUs (Intel Xeon).", "r²SCAN force constants in VASP (72 atoms): 1,734 s on 16 vCPUs (AMD EPYC).", "the change in the force constants, and the supercell's stability, 4 runs: 2 s each on 4 vCPUs (AMD EPYC, Intel Xeon).", "r²SCAN relaxation in VASP (192 atoms): 1,683 s on 32 vCPUs (AMD EPYC).", "r²SCAN force constants in VASP, 3 runs (192 atoms): 2,691 to 4,952 s each on 32 vCPUs (AMD EPYC, Intel Xeon).", "the T-matrix, and the Boltzmann equation in phono3py, 3 runs: 181 to 321 s each on 16 vCPUs (AMD EPYC, Intel Xeon).", "the scattering's phase shifts, for any resonances, 3 runs: 82 to 103 s each on 16 vCPUs (AMD EPYC, Intel Xeon).", "HSE06 relaxation in VASP (72 atoms): 945 s on 32 vCPUs (Intel Xeon).", "HSE06 force constants in VASP, 3 runs (72 atoms): 944 to 2,156 s each on 32 vCPUs (AMD EPYC, Intel Xeon).", "PBEsol relaxation in VASP (72 atoms): 196 s on 16 vCPUs (AMD EPYC).", "PBEsol force constants in VASP (72 atoms): 763 s on 16 vCPUs (AMD EPYC)."]}